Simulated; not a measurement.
{"formula": "DyCo2Si2", "space_group": "I4/mmm", "property": "relaxed structure and formation energy", "method": {"name": "r²SCAN", "program": "our DFT code", "known_error": "On compounds of trivalent lanthanides with 4f in the core in our tests, it missed measured volumes by 1.5% and five formation enthalpies by 0.1 eV per atom on average. Its competing phases and elements may have used one too. Put on one zero, their energies agreed within 0.13 meV per atom in nine of ten, but about one magnetic run in fifty ended in another state."}, "notes": ["A learned potential took the relaxation's first steps, and DFT finished it. No distortion of lower symmetry was looked for, except any that an order of spins or orbitals brings, so the crystal may be unstable against one.", "The hull is built from a list of measured and predicted phases of these elements, in the same method. Most of those were relaxed by a learned potential and then loosely by DFT, which in a few left the potential's cell as it was.", "The states at the Fermi level are averaged over about 0.1 eV.", "The formation energy is relative to hcp Dy (taken without spin, though weak 5d moments would lower it by about 20 meV per atom), ferromagnetic fcc Co (lower in r²SCAN than its usual form) and diamond Si.", "Our list of phases has no other structure of this formula, so none was compared.", "Dy is calculated as trivalent, with its 4f electrons held in the core, so their moment and levels are left out. Its PAW file is pslibrary's, regenerated with an added f projector that was set by agreement with VASP.", "Holding 4f in the core leaves false steps in formation energy from one lanthanide to the next. The energy above the hull mostly cancels these steps. r²SCAN puts the magnetic metals Cr, Fe and Co too low in energy beside many of their compounds, so one that has been made can seem unstable, most of all where that element is among its competing phases. In our tests, the formation energies of CoSb, Co₂P, Zr₂Co, HfCo₂, FeGe, FeSi and Cr₃Si lay about 0.1 to 0.2 eV per atom above measured ones, but those of Pt's alloys with Cr or Fe (CrPt₃, FePt, FePt₃ and Fe₃Pt) lay about as far below. A frozen 4f shell overstates the lanthanides' contraction. In our r²SCAN tests against measured cells, insulators' volumes were typically 2% too large with Pr or Nd and 1 to 2% too small with Dy to Tm, against 0.5% too large with Y, La or Lu."], "structure": {"cell": {"a": 3.846, "c": 9.709}, "sites": [["Dy", "2a", 0, 0, 0], ["Co", "4d", 0, 0.5, 0.25], ["Si", "4e", 0, 0, 0.3707]], "relaxed_in": "r²SCAN", "before_relaxation": {"source": "a measured one from the Crystallography Open Database", "space_group": "I4/mmm", "cell": {"a": 3.885, "c": 9.748}, "sites": [["Dy", "2a", 0, 0, 0], ["Co", "4d", 0, 0.5, 0.25], ["Si", "4e", 0, 0, 0.38]]}}, "values": {"formation_energy_eV_per_atom": -0.773, "energy_above_hull_meV_per_atom": 0, "band_gap_eV": 0.0, "states_at_fermi_level_per_eV_per_atom": 0.43, "unenhanced_sommerfeld_coefficient_mJ_per_K2_per_mol_of_atoms": 1.0, "density_g_per_cm3": 7.78, "volume_Å3_per_atom": 14.36, "magnetic_order_without_4f_moments": "none", "dimensions_of_bonding": 3, "is_polar": false, "nearest_neighbours_Å": {"Co–Si": 2.25, "Dy–Si": 2.99}, "neighbours": {"Dy": "8 Si at 2.99 Å and 8 Co at 3.10 Å", "Co": "4 Si at 2.25 Å, 4 Co at 2.72 Å and 4 Dy at 3.10 Å", "Si": "4 Co at 2.25 Å, 1 Si at 2.51 Å and 4 Dy at 2.99 Å"}, "shortest_distances_of_other_pairs_Å": {"Dy–Dy": 3.85}, "lowest_mixture_of_other_formulas": [{"formula": "DyCo3Si2", "space_group": "Imma", "share_of_atoms": 0.6, "formation_energy_eV_per_atom": -0.624, "structure_is_by_analogy": true}, {"formula": "DyCoSi2", "space_group": "P2_1/m", "share_of_atoms": 0.4, "formation_energy_eV_per_atom": -0.765, "structure_is_by_analogy": true}], "energy_above_that_mixture_meV_per_atom": -93}, "measured": ["Measured at an unlisted temperature: a = 3.885 Å and c = 9.748 Å (Rossi et al., Journal of the Less-Common Metals 58, 203, 1978; COD 1521867). The relaxed volume is 2.4% smaller. In the measured cell, the relaxed fractional coordinates put every atom within 0.10 Å of its measured place. One Si atom's nearest Si in the measured crystal lies at 2.34 Å, and in the relaxed one those two lie 2.51 Å apart. Either the calculation or the measurement may be at fault, since published coordinates are often much less sure than the cell.", "The measured magnetic order of its Dy atoms is antiferromagnetic, with ferromagnetic planes stacked antiferromagnetically along c (quoted by Mufti et al., arXiv:1607.01093, 2016). The calculation holds the 4f electrons of Dy in the core, and so leaves out their moments.", "The measured direction of the moments of its Dy atoms is along c (quoted by Mufti et al., arXiv:1607.01093, 2016). The calculation holds the 4f electrons of Dy in the core, and so leaves out their moments.", "A real order can be non-collinear, or repeat over a longer distance than any of the few arrangements that are calculated.", "Measured: volume 14.71 Å³/atom (diffraction).", "Measured: volume 15.10 Å³/atom (diffraction)."], "notes_on_the_results": {"notes": ["The relaxed crystal is itself among the listed phases, one from the Materials Project, and the Materials Project or the COD lists a sample in its space group.", "No lower state came from starting with parallel or opposed spins."]}, "run_times": {"relaxation_and_ground_state": ["Our DFT code, r²SCAN single point, 11 runs: from 6 s (5 atoms, 512 k-points, light settings) to 20 s (10 atoms, 256 k-points, spin-polarised, light settings) on 4 vCPUs (AMD EPYC), summing to 2.1 min.", "Our DFT code, r²SCAN relaxation (5 atoms, 512 k-points, 5 steps): 10 s on 4 vCPUs (AMD EPYC).", "Our DFT code, r²SCAN single point with band energies (5 atoms, 600 k-points, bands at 284 k-points): 9 s on 4 vCPUs (AMD EPYC).", "Together these used 9.6 vCPU-minutes."]}}